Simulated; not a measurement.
{"formula": "Cs3TbF6", "space_group": "Fm-3m", "property": "surface energy and band edges", "of": {"face": "(1 0 0)", "termination": "half a plane of Cs, with F at 0.31 Å beneath it as cut"}, "method": {"name": "r²SCAN on a slab, with HSE06 for the band edges that are marked so", "program": "our DFT code", "known_error": "In our tests on ten faces, ionisation energies were on average 0.4 eV off in HSE06 and 0.8 in r²SCAN, and up to 1.1 and 1.7 too low (MgO), and seven faces' affinities 0.3 and 0.4 eV off on average, and up to 0.9 and 1.2; the surface energy is untested."}, "notes": ["The band edges are the crystal's own, and leave out the face's states in the gap.", "The cut leaves half of one plane on each side, and a face that ends in a whole plane can have very different values.", "The cut breaks 28.2 Cs–F (2.80 to 3.54 Å) bonds per nm², for the two new faces together.", "The band edges leave out the 4f levels of Tb, which may really lie in the gap and set the ionisation energy or the affinity.", "The slab is bare and stoichiometric. A learned potential (PET-OMat) chose its cut and starting positions, from which r²SCAN relaxed it, with its middle held. A reconstruction may have been missed.", "The remaining notes are on the crystal's structure and ground state.", "A real form can lie above another if it is made at high pressure or temperature. DFT can also misrank two forms, as r²SCAN puts rutile above anatase, and hcp Co above bcc.", "Tb is calculated as trivalent, with its 4f electrons held in the core, so their moment and levels are left out. Its PAW file is pslibrary's, regenerated with an added f projector that was set by agreement with VASP.", "Tb's filled 4f level can really lie above the anions' bands, and narrow the gap greatly.", "The gap in r²SCAN is usually too narrow, unless a real 4f level lies inside it."], "caution": "Some of these results are doubtful; see the notes after them.", "values": {"surface_energy_J_per_m2": null, "ionisation_energy_eV": 6.83, "electron_affinity_eV": 0.27, "ionisation_energy_hse06_eV": 7.82, "electron_affinity_hse06_eV": 0.15, "filled_surface_states_above_valence_top_eV": 0.18, "tensile_surface_stress_averaged_over_directions_N_per_m": 0.0, "outer_atoms_move_out_from_slab_middle_A": {"Cs": -0.82}}, "structure": {"cell": {"a": 9.96}, "sites": [["Cs", "4a", 0, 0, 0], ["Cs", "8c", 0.25, 0.25, 0.25], ["Tb", "4b", 0.5, 0.5, 0.5], ["F", "24e", 0.2812, 0, 0]], "relaxed_in": "r²SCAN", "starting_structure": "a calculated one from the Materials Project", "slab": {"atoms": 50, "thickness_A": 24.9, "surface_cell": {"a": 7.04, "b": 7.04, "gamma": 90.0}}}, "ground_state": {"method": "r²SCAN", "program": "our DFT code", "energy_above_hull_meV_per_atom": 38, "magnetic_order_without_4f_moments": "none"}, "notes_on_the_results": {"notes": ["Relaxed in a learned potential, the crystal would itself distort in this face's cell. That may have lowered the surface energy by up to 0.20 J/m², so it isn't given as a value. The slab's free planes may have distorted too, so its other values are less sure.", "The gap is wider than any in our tests, so the band edges may be off by more than in those.", "The remaining notes are on the crystal's structure and ground state.", "The crystal lies 38 meV per atom above another structure of this formula, one from OQMD in space group P2_1/c."]}, "run_times": {"this_property": ["The learned potential PET-OMat, first guess at the structure, which DFT may not use (10 atoms): 10 s on 4 vCPUs (AMD EPYC).", "The learned potential PET-OMat, screening and relaxations of candidate slabs, 3 runs (at most 128 atoms): from 2.5 min (1 face) to 9.2 min (7 faces) on 16 vCPUs (AMD EPYC), summing to 15 min.", "Our DFT code, r²SCAN relaxation in a fixed cell, 5 runs (cell with vacuum): from 11 s (30 atoms, 9 k-points, 5 steps) to 57 s (60 atoms, 6 k-points, 9 steps) on 16 vCPUs (AMD EPYC), summing to 2.3 min.", "Our DFT code, r²SCAN single point, 3 runs (cell with vacuum): from 16 s (50 atoms, 9 k-points) to 23 s (60 atoms, 6 k-points) on 16 vCPUs (AMD EPYC), summing to 56 s.", "Our DFT code, r²SCAN single point, 7 runs: from 8 s (10 atoms, 45 k-points) to 42 s (30 atoms, 9 k-points, cell with vacuum) on 4 vCPUs (AMD EPYC), summing to 2.7 min.", "Our DFT code, r²SCAN single point with band energies, 2 runs (50 atoms, 9 k-points, cell with vacuum): 36 s (bands at 16 k-points) and 38 s (bands at 14 k-points) on 16 vCPUs (AMD EPYC).", "Our DFT code, r²SCAN single point with band energies (10 atoms, 3×3×3 k-mesh, bands at 1 k-point): 6 s on 4 vCPUs (AMD EPYC).", "Our DFT code, HSE06 single point with band energies, 2 runs (10 atoms, 3×3×3 k-mesh, bands at 1 k-point): 19 to 27 s each on 16 vCPUs (AMD EPYC).", "Our DFT code, HSE06 single point, 2 runs (30 atoms, 4 k-points, cell with vacuum): 7.1 to 11 min each on 16 vCPUs (AMD EPYC).", "Together these used 11 vCPU-hours.", "These runs were for 3 cuts of its faces together."]}}